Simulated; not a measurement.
{"formula": "Al2Mo3O12", "space_group": "Pbcn", "property": "the electronic and static permittivities, Born charges and optical vibrations at Γ", "method": {"name": "the dielectric response, starting from the crystal as relaxed in revPBE", "program": "our DFT code", "run_in": "revPBE", "as_run": ["Our DFT code calculated the response to a field and the vibrations at Γ by perturbation theory in revPBE, for the relaxed crystal."], "by_quantity": ["birefringence: revPBE, of the electrons alone, at long wavelengths; in size", "refractive index: revPBE, of the electrons alone, at long wavelengths"], "in_general": "Perturbation theory gives the electronic permittivity and, except in most magnets, the Born charges. Where it can't take the ground state's functional, another stands in. Harmonic vibrations give the ions' part. Against measurements, r²SCAN's electronic permittivity was typically 5% off (HSE06's 2%), at worst 31% high or 66% low, and the top frequency 3%. Across 120 crystals, r²SCAN's static permittivity was typically 4% off below 20, and 21% above. Our DFT code gives the electrons' response and force constants. A repeat uses VASP. Our own scripts take slopes where runs give only forces or Berry phases, impose symmetry and sum rules, find the modes, and apply Gonze and Lee's formulas."}, "notes": ["Our DFT code calculated the response to a field and the vibrations at Γ by perturbation theory in revPBE, for the relaxed crystal."], "structure": {"cell": {"a": 12.913, "b": 9.209, "c": 9.291}, "sites": [["Al", "8d", 0.1176, 0.2503, 0.0324], ["Mo", "4c", 0, 0.528, 0.25], ["Mo", "8d", 0.1445, 0.1083, 0.3864], ["O", "8d", 0.0242, 0.1848, 0.4375], ["O", "8d", 0.0698, 0.3604, 0.8713], ["O", "8d", 0.089, 0.4161, 0.1549], ["O", "8d", 0.1402, 0.0824, 0.914], ["O", "8d", 0.1628, 0.1444, 0.1999], ["O", "8d", 0.2451, 0.1856, 0.4925]], "relaxed_in": "revPBE", "starting_structure": "a measured one from the Crystallography Open Database"}, "values": {"electronic_permittivity": 3.07, "static_permittivity": 7.2, "refractive_index": 1.754, "birefringence": 0.023, "lowest_optical_vibration_at_Γ_in_cm⁻¹": 47, "highest_vibration_at_Γ_without_the_longitudinal_shift_in_cm⁻¹": 992, "highest_vibration_at_Γ_with_the_longitudinal_shift_in_cm⁻¹": 993}, "notes_on_the_results": {"notes": ["Electronic permittivity ε∞, with the ions held: 3.03 along a, 3.11 along b and 3.08 along c, with a mean of 3.07. Well below the gap and above the vibrations, the mean gives a refractive index of 1.754, and the birefringence is 0.023.", "Born charges in e, as means over directions, with their range over an element's sites: Al +4.56, Mo +3.52 to +3.64, O −1.80 to −1.57.", "Static permittivity, with the ions free and the cell held: 7.04 along a, 7.39 along b and 7.29 along c, with a mean of 7.24. Of the 4.16 that the ions add to the mean, 0.74 comes from the vibration at 375 cm⁻¹ (kinetic energy 64% Al and 32% O), 0.52 from that at 345 cm⁻¹ (53% Al and 40% O) and 0.43 from that at 382 cm⁻¹ (54% Al and 38% O). The lowest vibration that adds 0.1 or more is at 325 cm⁻¹ (83% O and 15% Al), and adds 0.22. The polar vibrations' mean frequency, weighted by what each adds and taken over inverse squares, is 340 cm⁻¹. That leaves out those under 105 cm⁻¹, which together add only 0.10.", "Optical vibrations at Γ, without the longitudinal shift, run from 47 to 992 cm⁻¹, and number 201. The lowest one's kinetic energy is 91% O, and the highest one's 87% O and 13% Mo. With the field that a long polar wave brings, the highest frequency in any direction is 993 cm⁻¹."]}, "run_times": {"this_calculation": ["Our DFT code, revPBE DFPT Γ-point phonons, permittivity and Born charges with their ground state (68 atoms, 8 k-points, further k-points of its own for the field's response): 8.1 min on 16 vCPUs (Intel Xeon)."]}}